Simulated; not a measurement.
{"formula": "Zn4Se3S", "space_group": "P-43m", "property": "vacancy", "of": {"defect": "Se vacancy", "charge": 0}, "method": {"name": "r²SCAN supercell, relaxed in a fixed cell", "program": "dft", "known_error": "In 25 pure metals the vacancy's energy was 0.3 eV from the measured one on average and up to 1.1 eV off, and five vacancies other than O's in compounds with a gap were 0.2 to 1.1 eV too low; no alloy or metallic compound was checked, and of magnetic compounds only two oxides, whose O vacancies were 0.3 and 0.9 eV too high."}, "notes": ["It is in a supercell of 64 atoms that repeats every 11.2 Å.", "In the compound the chemical potential of Se is at most its element's, and wherever it is lower, the vacancy costs less by as much.", "Only the neutral defect was calculated, though in a crystal with a gap a charged one may cost less.", "The remaining notes are on the crystal's structure and ground state.", "The gap in r²SCAN is typically 20 to 30% too narrow, by our tests."], "values": {"formation_energy_with_its_atom_put_in_its_element_eV": 3.9, "the_same_with_no_atom_moved_eV": 4.56, "element_as": "trigonal Se (space group P3_121)", "change_of_net_moment_muB": 0.0}, "structure": {"cell": {"a": 5.597}, "sites": [["Zn", "4e", 0.2436, 0.2436, 0.2436], ["Se", "3c", 0, 0.5, 0.5], ["S", "1a", 0, 0, 0]], "relaxed_in": "r²SCAN", "starting_structure": "an ordered model of a disordered alloy, made by putting other elements into a structure from the Materials Project or the Crystallography Open Database and relaxing it with the learned potential PET-OMat"}, "ground_state": {"method": "r²SCAN", "program": "dft", "energy_above_hull_meV_per_atom": 7, "magnetic_order": "none"}, "notes_on_the_results": {"notes": ["Relaxing moves the nearest atoms: 4 Zn by between 0.66 Å inwards and 0.34 Å outwards. The only distance that shortens by 0.4 Å or more, to under 3.6 Å, is Zn–Zn, from 3.96 to 2.56 Å.", "The crystal's gap in r²SCAN is 2.01 eV, and the vacancy leaves no level deep in it, and no free electrons or holes. Its filled levels lie up to about 0.1 eV above the valence band, so any electrons that it frees lie there or lower.", "A learned potential (PET-OMat) gave DFT its first guess. It also pushed the atoms around this vacancy to look for other minima, and found two low ones. One of those led DFT to the form that counts. Such a search can miss a still lower one. Also relaxed: the same site from another pushed guess, 0.04 eV higher (its largest move is Zn's 0.68 Å and its shortest new contact is Zn–Zn at 2.90 Å); the same site from its first guess, 0.17 eV higher (its largest move is Zn's 0.37 Å and its shortest new contact is Zn–Zn at 3.35 Å)."]}, "run_times": {"this_property": ["The learned potential PET-OMat, relaxations of a supercell with a vacancy (63 atoms, 1 defect position): 41 s on 16 vCPUs (AMD EPYC).", "r²SCAN relaxation in a fixed cell, 5 runs (4 k-points): from 19 s (63 atoms, 6 steps) to 50 s (63 atoms, 8 steps) on 16 vCPUs (AMD EPYC), summing to 2.7 min.", "r²SCAN single point, 10 runs (63 atoms): from 24 s (4 k-points, spin-polarised) to 95 s (3×3×3 k-mesh) on 16 vCPUs (AMD EPYC), summing to 6.3 min.", "r²SCAN single point, 3 runs: from 4 s (8 atoms, 32 k-points) to 56 s (63 atoms, 4 k-points) on 4 vCPUs (AMD EPYC), summing to 71 s.", "Together these used 2.7 vCPU-hours.", "Its runs, timed or not, include those on the perfect crystal, but not any shared ones behind its element's energy."]}}